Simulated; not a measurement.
{"formula": "K4AuHI2", "space_group": "P2/m", "property": "Mössbauer parameters", "of": {"nucleus": "197Au"}, "method": {"name": "r²SCAN+rVV10", "program": "dft", "known_error": "Those of linear gold(I) were 11 to 38% too small, and those of square-planar gold(III) up to 1.9 mm/s off, most of all where the measured one is near zero."}, "notes": ["Spin–orbit coupling is left out, which can move the gradients at and beside Au and I. In our tests it moved some heavy elements' by next to nothing, and Bi's in Bi₂Se₃ by over half.", "The line was fitted to shifts from −1.47 to +2.45 mm/s, so one outside that range may be further off.", "The remaining notes are on the crystal's structure and ground state.", "In our tests on compounds of Rh, Ir, Pd, Pt or Au with oxygen or a halogen, the gap in r²SCAN+rVV10 was typically 30 to 50% narrower than HSE06's, which may itself be too wide.", "With spin–orbit coupling a gap in r²SCAN+rVV10 is usually too narrow, so it needn't be nearer the real one than the gap without."], "structure": {"cell": {"a": 8.115, "b": 4.685, "c": 8.155, "beta": 109.2}, "sites": [["K", "2m", 0.2177, 0, 0.7273], ["K", "2n", 0.2225, 0.5, 0.2572], ["Au", "1a", 0, 0, 0], ["H", "1f", 0, 0.5, 0.5], ["I", "1e", 0.5, 0.5, 0], ["I", "1g", 0.5, 0, 0.5]], "relaxed_in": "r²SCAN+rVV10", "starting_structure": "a calculated one from the Alexandria database"}, "values": {"sites": {"Au": {"isomer_shift_mm_per_s": null, "quadrupole_splitting_mm_per_s": -0.48, "Vzz_1e21_V_per_m2": -4.21, "asymmetry": 0.7, "Vzz_axis": "at 52° to its shortest bond (to K)"}}}, "ground_state": {"method": "r²SCAN+rVV10", "program": "dft", "energy_above_hull_meV_per_atom": 80, "magnetic_order": "none"}, "notes_on_the_results": {"notes": ["The parameters are for atoms at rest. Velocities are for the γ ray of 77.3 keV. The splitting has the sign of eQVzz, for the ground level's tabulated quadrupole moment Q of +547 mb (Stone, IAEA, INDC(NDS)-0833, 2021).", "At Au the isomer shift comes out as +8.91 mm/s.", "By Löwdin's projections in the DFT code, Au's d orbitals hold 9.96 electrons, and dxy + dx²−y² − (dxz + dyz)/2 − dz² is 0.00, with z along the axis of Vzz. These counts move charge from anions to cations, so they compare only between sites with like neighbours, and to about 0.03 electron. A positive imbalance makes Vzz more positive, but uneven p orbitals, which aren't counted, often outweigh it.", "The isomer shift is against a source in Pt, from the density at the nucleus by a straight line that is fitted to the measured shifts of 12 sites. It misses those by nearly a fifth of their range, so the shift isn't given as a value."]}, "run_times": {"this_property": ["r²SCAN+rVV10 single point with electric field gradients (8 atoms, 120 k-points): 30 s on 4 vCPUs (Intel Xeon).", "r²SCAN+rVV10 single point (8 atoms, 120 k-points): 11 s on 4 vCPUs (AMD EPYC).", "Together these used 2.7 vCPU-minutes."]}}